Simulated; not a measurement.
{"material": "amorphous Zr₅₈Ta₃₀Nb₁₂ oxide", "nominal_atomic_percent": {"Nb": 3.74, "O": 68.85, "Ta": 9.35, "Zr": 18.07}, "how_its_cells_were_made": "The learned potential PET-MAD-S 1.6 cooled 6 melts of about 100 atoms (starting temperature 4000 to 4300 K) at 88 to 95 K/ps, with its pressure corrected to DFT's, to 45% of their starting temperature, and then to 300 K in a few ps. VASP, in r²SCAN+rVV10 without spin, then relaxed each glass's atoms and volume at 0 K. Springs kept the hot anions from pairing. So fast a quench leaves more disorder than a real glass has, and the composition may really crystallise or unmix.", "cell": "Number 5 of 6. One cell's values scatter about the glass's.", "atoms_in_the_cell": {"Nb": 4, "O": 71, "Ta": 10, "Zr": 18}, "structure": {"method": "A learned potential's quench, last relaxed in r²SCAN+rVV10 by our DFT code.", "cubic_cell_side_angstrom": 11.056, "positions_angstrom": {"Nb": [[2.13, 6.87, 8.62], [7.12, 2.86, 0.39], [0.43, 4.84, 2.44], [4.8, 3.91, 6.74]], "O": [[3.33, 9.24, 3.33], [8.64, 5.99, 8.41], [10.34, 3.28, 3.36], [8.85, 2.17, 0.86], [1.75, 1.13, 8.7], [7.94, 6.78, 5.76], [6.12, 0.18, 3.64], [6.88, 4.33, 7.15], [5.55, 4.89, 5.08], [9.39, 1.14, 8.96], [4.06, 0.61, 9.7], [9.37, 3.0, 7.2], [4.07, 4.73, 1.42], [7.42, 5.7, 3.56], [10.24, 0.82, 4.23], [5.97, 6.83, 1.95], [1.27, 8.52, 9.18], [2.96, 3.07, 10.43], [7.82, 1.19, 6.29], [9.87, 6.02, 2.72], [5.74, 9.67, 1.42], [0.76, 3.49, 1.32], [3.71, 7.63, 8.24], [3.25, 10.07, 7.18], [10.39, 8.71, 3.67], [8.31, 10.06, 4.5], [3.53, 0.54, 4.82], [9.5, 4.89, 5.31], [9.56, 4.98, 0.34], [9.21, 8.67, 8.83], [3.34, 2.48, 6.64], [1.17, 8.93, 1.77], [10.52, 9.8, 10.9], [6.43, 7.21, 7.99], [4.23, 2.87, 3.58], [3.23, 4.53, 5.66], [2.44, 5.72, 10.04], [11.01, 6.33, 9.32], [7.4, 6.72, 10.75], [4.47, 4.91, 8.19], [9.81, 8.39, 6.19], [1.62, 6.01, 7.05], [8.32, 8.32, 2.14], [1.78, 1.56, 3.13], [11.03, 3.44, 9.26], [5.09, 9.29, 5.57], [5.63, 10.98, 7.47], [1.64, 4.43, 3.88], [5.61, 9.35, 9.77], [5.01, 6.29, 10.2], [6.02, 1.67, 1.34], [3.65, 7.92, 0.71], [7.73, 10.62, 0.39], [5.52, 2.35, 7.65], [9.66, 10.78, 2.01], [0.64, 2.48, 5.97], [5.68, 3.85, 10.27], [7.3, 9.28, 6.99], [3.65, 0.56, 1.07], [10.43, 0.12, 6.8], [1.47, 6.3, 1.85], [3.53, 6.45, 3.51], [0.57, 6.6, 4.61], [10.11, 7.48, 0.55], [0.38, 1.05, 0.39], [6.95, 4.36, 1.51], [1.17, 9.97, 5.13], [8.05, 3.79, 9.6], [6.91, 1.44, 9.94], [7.73, 3.11, 4.59], [2.88, 7.81, 5.62]], "Ta": [[3.95, 4.66, 10.66], [10.34, 8.97, 1.79], [3.11, 9.7, 5.23], [10.62, 8.17, 9.88], [9.82, 4.78, 9.6], [2.69, 7.81, 2.22], [2.26, 6.1, 5.18], [8.27, 7.74, 7.39], [10.34, 10.18, 5.27], [7.55, 4.81, 5.27]], "Zr": [[2.39, 2.69, 4.79], [7.5, 10.17, 2.42], [5.61, 0.04, 10.91], [5.69, 7.87, 0.22], [2.31, 1.28, 10.7], [9.68, 6.91, 4.58], [3.86, 0.87, 7.75], [6.61, 5.46, 9.11], [0.03, 1.85, 7.88], [11.04, 1.66, 2.36], [5.26, 5.27, 2.99], [9.39, 0.5, 10.83], [9.62, 2.58, 5.18], [6.71, 10.73, 5.58], [8.14, 6.17, 1.54], [7.63, 2.17, 8.04], [5.21, 8.95, 7.68], [4.35, 1.03, 2.92]]}}, "density": {"method": "The volume that VASP's r²SCAN+rVV10 gave after the learned potential's quench.", "known_error": "It was 4% from the measured density (root mean square) in 45 oxide glasses and dense films.", "g_per_cm3": 6.09}, "thermal_conductivity": {"method": "Calculated by the harmonic theory of Allen and Feldman, in r²SCAN+rVV10 without spin, by our plane-wave PAW DFT code. That relaxed the cell's atoms again at its volume, to 0.003 eV/Å, and found its force constants by perturbation theory, at 500 eV and Γ. They were interpolated to 4×4×4 wavevectors, with the long-ranged forces of the Born charges. A mode's diffusivity sums its couplings to the others by the heat flux, and we gave that sum's delta function a Gaussian's standard deviation of 1.1 meV, which is four spacings of the lower half of the modes. The modes have Bose–Einstein statistics, and the structure is frozen at every temperature. Anharmonicity, the long free paths of sound waves, any electrons' heat and a film's interfaces are left out.", "known_error": "It usually reads low, and it failed its check on films. For about 55 bulk oxide glasses at room temperature, it gave a median 0.8 of the measured value, and 0.65 to 1.1 for eight in ten. About a quarter of those were measured as diffusivities, which we multiplied by our own heat capacities. For 19 oxide and nitride films the median was 0.8 too, but that range was 0.5 to 1.6, and it predicted the changes between one laboratory's films no better than assuming none. In–Zn and In–Ga–Zn oxides read 0.45 to 0.75, and no oxide of Hf or Zr could be checked. Other temperatures are nearly unchecked, and the cold values can be much lower still, as Si₃N₄'s was at 100 K.", "cautions": ["Some of these results are doubtful; see the notes after them."], "at_300_k_w_per_m_k": 0.89, "along_x_y_and_z_at_300_k_w_per_m_k": [0.871, 0.883, 0.916], "by_temperature_w_per_m_k": {"100 K": 0.436, "150 K": 0.609, "200 K": 0.734, "250 K": 0.825, "300 K": 0.89, "400 K": 0.973, "500 K": 1.02, "600 K": 1.05}, "notes_on_the_results": {"cautions": ["In this cell, some interpolated modes away from Γ are imaginary, and are left out."]}}, "dielectric_response": {"method": "Perturbation theory in r²SCAN+rVV10 by our DFT code, on a shifted 2×2×2 mesh, with the ions' part from the harmonic modes at Γ. One soft mode can dominate that part in a cell.", "known_error": "These weren't themselves checked against measurements. In 356 oxide cells both constants were a median 2% above those of a method in VASP, whose static constant erred by about 25% against measured oxides. That one was 1.6 to 1.8 times too high for five of nine films with much La or Zr, and only 0.4 to 0.6 of the four highest measured constants, those of Nb₂O₅, SrTa₂O₆, LaLuO₃ and a bismuth borate.", "electronic_dielectric_constant": 4.56, "static_dielectric_constant": 21.9, "mean_born_charges_e": {"Nb": 5.58, "O": -2.55, "Ta": 6.19, "Zr": 5.37}}, "run_times": ["r²SCAN+rVV10 relaxation, perturbation theory with a field and Allen–Feldman sums in our DFT code (103 atoms): 710 s on 16 vCPUs (AMD EPYC)."]}